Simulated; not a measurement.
{"formula": "BaHgCr2O8", "space_group": "R-3", "property": "spin–orbit splittings at the band edges", "method": {"name": "r²SCAN with spin–orbit coupling", "program": "dft", "known_error": "In our tests on 11 semiconductors with no atom heavier than tellurium, r²SCAN's split-off energies were typically 5% under the measured ones (in Carrier and Wei, arXiv:cond-mat/0403409), while its gaps are usually too narrow, and its spin splittings have had only one test against measurement (Sakano et al., arXiv:1205.3005)."}, "notes": ["The bands, and so the gap, were made self-consistent with spin–orbit coupling, with no atom moved.", "The crystal has an inversion, which with time reversal keeps every level twofold, so no band's spins are split.", "Coordinates of k are in the reciprocal axes of the conventional cell.", "The remaining notes are on the crystal's structure and ground state.", "The gap in r²SCAN is typically 20 to 30% too narrow, by our tests."], "structure": {"cell": {"a": 5.201, "c": 22.21}, "sites": [["Ba", "3a", 0, 0, 0], ["Hg", "3b", 0, 0, 0.5], ["Cr", "6c", 0, 0, 0.2502], ["O", "6c", 0, 0, 0.3238], ["O", "18f", 0.0193, 0.3115, 0.7717]], "relaxed_in": "r²SCAN", "starting_structure": "a calculated one from the Alexandria database"}, "values": {"r²SCAN_gap_without_the_coupling_eV": 2.46, "r²SCAN_gap_with_the_coupling_eV": 2.41, "valence_top_at": "zone-boundary point k = (0.5, 0, 0.5)", "conduction_bottom_at": "near k = (0.65, −0.33, 0.82)", "valence_spin_splitting_meV": 0, "valence_spin_splitting_coefficient_α_eV_Å": 0, "conduction_spin_splitting_meV": 0, "conduction_spin_splitting_coefficient_α_eV_Å": 0}, "ground_state": {"method": "r²SCAN", "program": "dft", "energy_above_hull_meV_per_atom": 27, "magnetic_order": "none"}, "notes_on_the_results": {"notes": ["Without the coupling, neither edge is a threefold level that lies clear of the other bands, so no split-off energy is given."]}, "run_times": {"this_property": ["r²SCAN+SOC single point with band energies (12 atoms, 49 k-points, with a search for the band edges over many further k-points): 14 s on 16 vCPUs (Intel Xeon)."]}}